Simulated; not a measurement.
{"formula": "Ba6Pd5O15", "space_group": "C2", "property": "band gap", "method": {"name": "HSE06, without phonons or spin–orbit coupling, but for the values that name the coupling", "program": "dft", "known_error": "We have no test on such crystals, and in our tests on nine compounds of Pd, Pt or Ir without moments, none an oxide, fluoride or chloride, HSE06 missed the measured gap by 0.3 eV on average, either way."}, "notes": ["If this gap lies between the filled and the empty d levels of Pd, excitations within that shell can absorb light far below it.", "HSE06's band edges were sought on its k-mesh, at points where the ground state's bands lie at or near their edges, and where its own levels pointed to a narrower gap. So a place that symmetry doesn't fix is usually taken from those bands, and is only rough.", "Coordinates of k are in the reciprocal axes of the conventional cell."], "caution": "The crystal's structure or ground state is in some doubt; see the notes after the results.", "values": {"band_gap_eV": 2.73, "gap_type": "indirect, but nearly direct", "valence_top_at": "zone-boundary point k = (0.5, 0.5, −0.5)", "conduction_bottom_at": "near k = (0.05, 0, −0.18)", "least_direct_gap_eV": 2.76, "least_direct_gap_at": "near k = (0.14, 0, −0.15)", "band_gap_with_spin_orbit_eV": 2.71}, "structure": {"cell": {"a": 10.86, "b": 10.07, "c": 7.379, "beta": 96.14}, "sites": [["Ba", "2a", 0, 0, 0], ["Ba", "2b", 0, 0.1735, 0.5], ["Ba", "4c", 0.1676, 0.6678, 0.8385], ["Ba", "4c", 0.1832, 0.5173, 0.3466], ["Pd", "2a", 0, 0.3973, 0], ["Pd", "4c", 0.0958, 0.8396, 0.4033], ["Pd", "4c", 0.2083, 0.3294, 0.7906], ["O", "2b", 0, 0.6873, 0.5], ["O", "4c", 0.0387, 0.4044, 0.7351], ["O", "4c", 0.0759, 0.9127, 0.6521], ["O", "4c", 0.1124, 0.7603, 0.1582], ["O", "4c", 0.143, 0.1575, 0.8528], ["O", "4c", 0.1885, 0.3982, 0.0373], ["O", "4c", 0.1878, 0.9936, 0.3039], ["O", "4c", 0.2332, 0.2674, 0.5305]], "relaxed_in": "r²SCAN", "starting_structure": "a guess, made by putting other elements into another crystal's structure, and relaxing or resizing it with learned potentials"}, "ground_state": {"method": "r²SCAN", "program": "dft", "energy_above_hull_meV_per_atom": 2, "band_gap_eV": 1.43, "magnetic_order": "none"}, "notes_on_the_results": {"notes": ["The gap with spin–orbit coupling is HSE06's, less the 0.02 eV that the coupling takes from the gap in r²SCAN on this structure.", "The remaining notes are on the crystal's structure and ground state.", "Learned potentials relaxed some other structures of this formula and put them higher, and DFT didn't calculate them, so one may still be lower."]}, "run_times": {"this_property": ["HSE06 single point with band energies (26 atoms, 50 k-points, bands at 7 k-points): 55 s on 32 vCPUs (AMD EPYC).", "r²SCAN+SOC single point with band energies (26 atoms, 24 k-points, with a search for the band edges over many further k-points): 2.0 min on 16 vCPUs (AMD EPYC).", "Together these used 62 vCPU-minutes.", "Of these, the runs added for a study of the band edges with spin–orbit coupling (methods run: r²SCAN+SOC) used 33 vCPU-minutes.", "A calculation may also rest on runs that weren't added for it."]}}